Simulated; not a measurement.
{"formula": "La2Au4Al3Sn", "space_group": "P-4m2", "property": "relaxed structure and formation energy", "method": {"name": "r²SCAN", "program": "our DFT code", "known_error": "On alloys and other crystals with few anions or none in our tests, it missed measured formation enthalpies by 0.05 eV per atom and volumes by 1.5% on average. Its competing phases and elements may have used any of our builds. Put on one zero, their energies agreed within 0.13 meV per atom in nine of ten, but about one magnetic run in fifty ended in another state."}, "notes": ["A learned potential took the relaxation's first steps, and DFT finished it. No distortion of lower symmetry was looked for, except any that an order of spins or orbitals brings, so the crystal may be unstable against one.", "The values with spin–orbit coupling rest on a further run, with no atom moved. All the others leave it out. In our tests on six compounds, our DFT code and VASP differed by 0.01 eV per atom on average in the coupling's effect on the formation energy.", "The hull is built from a list of measured and predicted phases of these elements, in the same method. Most of those were relaxed by a learned potential and then loosely by DFT, which in a few left the potential's cell as it was.", "In our tests the cohesive energies of 22 transition metals missed by 0.4 eV per atom on average, and a compound carries its elements' errors in proportion.", "The states at the Fermi level are averaged over about 0.1 eV.", "A label such as Au1 counts that element's sites, in the structure's order.", "The formation energy is relative to double hcp La, fcc Au, fcc Al and grey Sn.", "Our list of phases has no other structure of this formula, so none was compared.", "r²SCAN puts grey tin, the reference for Sn, about 0.1 eV per atom too far below white tin, the metal (against the real difference in Mehl et al., arXiv:2010.07168). So a metal's formation energy can be about 0.1 eV too high for each Sn atom, as our fit to measured intermetallics also finds, with a wide scatter. That changes its energy above the hull only where elemental Sn is a competing phase."], "values": {"formation_energy_eV_per_atom": -0.782, "energy_above_hull_meV_per_atom": 19, "cohesive_energy_eV_per_atom": 4.34, "band_gap_eV": 0.0, "states_at_fermi_level_per_eV_per_atom": 0.49, "unenhanced_sommerfeld_coefficient_mJ_per_K2_per_mol_of_atoms": 1.16, "density_g_per_cm3": 9.72, "volume_Å3_per_atom": 21.62, "magnetic_order": "none", "formation_energy_with_spin_orbit_eV_per_atom": -0.811, "band_gap_with_spin_orbit_eV": 0.0, "states_at_fermi_level_with_spin_orbit_per_eV_per_atom": 0.45, "dimensions_of_bonding": 3, "is_polar": false, "nearest_neighbours_Å": {"Au–Al": 2.52, "Au–Sn": 2.73, "La–Au": 3.4}, "neighbours": {"La": "8 Au (4 at 3.40 and 4 at 3.43 Å), 6 Al (4 at 3.41 and 2 at 3.58 Å) and 2 Sn at 3.58 Å", "Au1 and Au2": "4 Al at 2.60 Å, 4 Au at 3.16 Å and 4 La at 3.43 Å [distorted cuboctahedron]", "Au3": "3 Al (1 at 2.52 and 2 at 2.73 Å), 2 Sn at 2.73 Å and 4 La at 3.40 Å", "Al1": "4 Au at 2.73 Å, 4 Sn at 3.16 Å and 4 La at 3.58 Å [distorted cuboctahedron]", "Al2": "5 Au (1 at 2.52 and 4 at 2.60 Å) and 4 La at 3.41 Å", "Sn": "4 Au at 2.73 Å, 4 Al at 3.16 Å and 4 La at 3.58 Å [distorted cuboctahedron]"}, "lowest_mixture_of_other_formulas": [{"formula": "LaAu2Al2", "space_group": "P4/nmm", "share_of_atoms": 0.5, "formation_energy_eV_per_atom": -0.83, "structure_is_by_analogy": true}, {"formula": "LaAu2AlSn", "space_group": "P4/nmm", "share_of_atoms": 0.5, "formation_energy_eV_per_atom": -0.772, "structure_is_from": "OQMD"}], "energy_above_that_mixture_meV_per_atom": 19}, "structure": {"cell": {"a": 4.473, "c": 10.803}, "sites": [["La", "2g", 0, 0.5, 0.2411], ["Au", "1a", 0, 0, 0], ["Au", "1b", 0.5, 0.5, 0], ["Au", "2g", 0, 0.5, 0.6443], ["Al", "1c", 0.5, 0.5, 0.5], ["Al", "2g", 0, 0.5, 0.8778], ["Sn", "1d", 0, 0, 0.5]], "relaxed_in": "r²SCAN", "before_relaxation": {"source": "a calculated one from the Alexandria database", "space_group": "P-4m2", "cell": {"a": 4.531, "c": 10.719}, "sites": [["La", "2g", 0, 0.5, 0.2418], ["Au", "1a", 0, 0, 0], ["Au", "1b", 0.5, 0.5, 0], ["Au", "2g", 0, 0.5, 0.6433], ["Al", "1c", 0.5, 0.5, 0.5], ["Al", "2g", 0, 0.5, 0.8783], ["Sn", "1d", 0, 0, 0.5]]}}, "notes_on_the_results": {"notes": ["No lower state came from starting with parallel or opposed spins."]}, "run_times": {"relaxation_and_ground_state": ["The learned potential PET-MAD, first guess at the structure, which DFT may not use (10 atoms): 9 s on 4 vCPUs (Intel Xeon).", "Our DFT code, r²SCAN single point, 9 runs: from 13 s (10 atoms, 144 k-points, light settings) to 69 s (20 atoms, 72 k-points, spin-polarised, light settings) on 4 vCPUs, summing to 4.9 min.", "Our DFT code, r²SCAN single point, 2 runs (20 atoms, 72 k-points, spin-polarised, light settings): 19 s each on 16 vCPUs (AMD EPYC).", "Our DFT code, r²SCAN relaxation, 2 runs (10 atoms): 10 s (196 k-points, 5 steps) and 12 s (384 k-points, 3 steps) on 16 vCPUs (AMD EPYC).", "Our DFT code, r²SCAN single point with band energies (10 atoms, 196 k-points, bands at 121 k-points): 16 s on 16 vCPUs (AMD EPYC).", "Our DFT code, r²SCAN single point with density of states (10 atoms, 147 k-points, 1,176-point k-mesh for the density of states): 15 s on 16 vCPUs (AMD EPYC).", "Our DFT code, r²SCAN+SOC single point with density of states (10 atoms, 147 k-points, 1,176-point k-mesh for the density of states): 36 s on 16 vCPUs (AMD EPYC).", "Together these used 54 vCPU-minutes."]}}